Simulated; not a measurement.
{"title": "H₂O adding across the Si–N back bond (to *NH) of (*N)₂(*NH)Si(NH₂), on β-Si₃N₄(0001) with 6.0 NH₂ and 6.0 NH per nm²", "sort": "addition across a back bond", "process": "chemical etching, by neutral molecules or atoms in a vacuum, with no ions, light or solvent", "equation": "(*N)₂(*NH)Si(NH₂) + H₂O(g) → (*N)₂Si(NH₂)(OH)···*NH₂", "notation": "A star marks an atom that is bound to the rest of the solid, a dot a dangling bond, and (g) one molecule or atom in the gas.", "surface": "β-Si₃N₄(0001) with 6.0 NH₂ and 6.0 NH per nm².", "molecules": ["H₂O, water"], "series": [{"series": "A molecule breaks one of a surface atom's bonds (the proton's relay: none; the surface: β-Si₃N₄(0001) with 6.0 NH₂ and 6.0 NH per nm²; the site: 1; the bond: to *NH (a back bond); the atom's end groups: (NH₂); the atom's bonds to the solid: 3)", "what_changes": "the etchant", "here": "H₂O"}, {"series": "A molecule breaks one of a surface atom's bonds (the etchant: H₂O; the proton's relay: none; the surface: β-Si₃N₄(0001) with 6.0 NH₂ and 6.0 NH per nm²; the site: 1; the atom's end groups: (NH₂); the atom's bonds to the solid: 3; the kind of bond: one to the solid)", "what_changes": "the bond", "here": "to *NH (a back bond)"}, {"series": "A molecule breaks one of a surface atom's bonds (the etchant: H₂O; the proton's relay: none; the surface: β-Si₃N₄(0001) with 6.0 NH₂ and 6.0 NH per nm²; the site: 1; the bond: to *NH (a back bond); the atom's bonds to the solid: 3)", "what_changes": "the atom's end groups", "here": "(NH₂)"}, {"series": "A molecule breaks one of a surface atom's bonds (the etchant: H₂O; the proton's relay: none; the atom's end groups: (NH₂); the atom's bonds to the solid: 3; the kind of bond: one to the solid)", "what_changes": "the surface and its site, and where an atom has unlike bonds the one that breaks", "here": "β-Si₃N₄(0001) with 6.0 NH₂ and 6.0 NH per nm²; site 1; (*N)₂(*NH)Si(NH₂); bond to *NH (a back bond)"}], "method": {"slab": "The slab was cut from the bulk crystal, with five atomic planes. Its lowest layers are held at the bulk's places, and their cut bonds are capped with H. Its top was annealed with the learned potential PET-MAD-S 1.6, and r²SCAN+rVV10 then chose among several forms. For this record DFT relaxed all but the 60 held atoms of the slab's 159 (Si₄₅N₆₉H₄₅), in a periodic cell of 13.16 by 13.16 Å at 120° (1.50 nm²) that is 25 Å high.", "dft": "Plane-wave PAW DFT, with a cutoff of 540 eV (around which the plane waves fade out), the Γ point alone, Gaussian smearing of 0.01 eV and a dipole correction. Each gas is one molecule in a box, at the same cutoff. Structures were converged on r²SCAN+rVV10's own forces, to 0.03 eV/Å unless a doubt says otherwise, by our optimiser, in which a learned potential only chooses the next point. Each energy is then a single point with a search for lower electronic states, magnetic ones included. The values in HSE06-D3(BJ), rev-vdW-DF2, RPBE and ωB97M-V are such single points on r²SCAN+rVV10's structures, and not those methods' own minima or saddles. RPBE has no dispersion term, so can put a state that dispersion binds, as it does a large adsorbed molecule, far too high.", "search": "Paths were searched with the potential PET-MAD (PET-MAD-S 1.6, learned from r²SCAN without spin), with D3(BJ) added. From 1 choice of reacting atoms it relaxed 179 poses with the bonds half made, tried to climb from 26 of them to saddles, and drove the bonds from 16 other starts, and found 28 paths, repeats included. 5 of the lowest paths were then tried in DFT. The record gives one that runs downhill from the gas if there is one, and otherwise the lowest, preferring those without side reactions. Each saddle has a negative curvature in DFT, and was followed down on both sides. A lower path, or another reaction altogether, may exist. Any barrier between the gas and the path's start wasn't searched for in DFT. Beside those counts, a second search from 31 new starts, with another learned potential, offered DFT two further paths. The lowest product was also sought by a second search, from new starts. DFT also relaxed an adsorbed form that an earlier search had met on this surface, for this step or another. That gave the adsorbed complex.", "clusters": "A value “on a cluster” is the slab's in ωB97M-V, plus the named method's less ωB97M-V's on H12N4OSi2, which is cut from each structure around the reacting atoms, with H on its 7 cut bonds. A gas is its own cluster. Those runs are the DFT code's, all-electron and scalar-relativistic, with the functionals in x2c-TZVPPall with added diffuse functions, and with no counterpoise correction. CCSD(T) is on restricted Hartree–Fock orbitals, with a frozen core and frozen natural orbitals, in x2c-TZVPPall, and MP2 adds the step to x2c-QZVPPall with diffuse functions, without extrapolating. Whatever the cluster leaves out, such as most of a molecule's binding by dispersion, stays the hybrid's. As a test of the cut, the change from r²SCAN+rVV10 to ωB97M-V in the barrier differs by 0.02 eV between cluster and slab, or 1% of that value.", "zero_point_terms": "They are harmonic, from the vibrations of 12 atoms at and around the reacting bonds, with all the others held.", "warnings": "The optimiser's points go through the program's interface for dynamics, which can warn of a trajectory's energy whenever the search jumps to an unrelated structure. A real change of electronic state at a given structure shows against its single point, and is then listed as a doubt."}, "known_errors": ["Where 17 saddles from the same search were set against experiments, mostly for small molecules on silicon and metals, r²SCAN+rVV10's energy from the gas was off by 0.38 eV on average (70% of their mean size), and too low in 16. Against seven measured activation energies of eliminations from silanes, halodisilanes and germanes in the gas, r²SCAN+rVV10 with zero-point terms was off by 0.18 eV on average (8%), and missed our mark on the changes between like reactions (0.28 eV off, or about 100% of their mean size). On those molecules ωB97M-V (7%) and CCSD(T) (5%) met our marks. The highest step of one atom's removal didn't predict the measured activation energies of eight whole etches of Si and SiO₂, and missed our mark. Three of those, all by halogens or their atoms, had a stage for which no path to a stable product was found, and the other five were off by 0.8 eV on average (about 80%).", "In a random 44 steps with a whole barrier, a harder search from another seed moved that by a mean 0.04 eV (3%), and lowered no highest saddle by over 0.05 eV, but in two it found only a barrier 0.3 or 0.5 eV (5 or 48%) higher. Of eight with a partial or stray path, it lowered one by 1.05 eV (75% of those barriers' mean). Of 11 with no barrier, it gave a saddle in one. ", "Energies are electronic ones, extrapolated to no smearing, with no zero-point, thermal or entropy terms and no spin–orbit coupling. They hold for this slab and coverage, and the slab's size wasn't varied for this case."], "doubts": ["The crystal's own narrow channels run straight through the slab, to its held back."], "reacting_bonds": {"mechanism_searched": "The reacting Si atom gains OH, and its N gains H. The learned potential found no product in which those two stay apart, so they may keep a dative bond (···).", "site_and_mechanism": "directly", "bonds_to_form": ["Si85–O160", "N99–H161"], "bonds_to_break": ["O160–H161"], "bonds_free_to_break_or_stay": ["Si85–N99"]}, "outcome": "One saddle was found on the path.", "values": [{"quantity": "barrier", "definition": "The energy of the saddle less that of the adsorbed complex. The path itself starts 0.24 eV above the latter, and no barrier between those two was calculated.", "eV": {"r²SCAN+rVV10": 2.02, "CCSD(T) on a cluster": 2.19, "HSE06-D3(BJ)": 2.07, "rev-vdW-DF2": 1.96, "RPBE": 2.29, "ωB97M-V": 2.13}, "agreement": "The slab's 4 methods with dispersion span 0.17 eV, or 8% of r²SCAN+rVV10's value.", "zero_point_term_to_add_eV": {"r²SCAN+rVV10": -0.1}}, {"quantity": "saddle's energy from the gas", "definition": "The energy of the saddle less that of the reactants apart. It's negative where the saddle lies below the gas's level.", "eV": {"r²SCAN+rVV10": 1.45, "CCSD(T) on a cluster": 1.69, "HSE06-D3(BJ)": 1.57, "rev-vdW-DF2": 1.49, "RPBE": 2.2, "ωB97M-V": 1.63}, "agreement": "The slab's 4 methods with dispersion agree on the sign, and span 0.18 eV, or 12% of r²SCAN+rVV10's value. RPBE, without dispersion, has the same sign as r²SCAN+rVV10.", "zero_point_term_to_add_eV": {"r²SCAN+rVV10": 0.01}}, {"quantity": "reverse barrier", "definition": "The energy of the saddle less that of the path's end.", "eV": {"r²SCAN+rVV10": 0.55, "CCSD(T) on a cluster": 0.62, "HSE06-D3(BJ)": 0.56, "rev-vdW-DF2": 0.53, "RPBE": 0.51, "ωB97M-V": 0.58}, "agreement": "The slab's 4 methods with dispersion span 0.05 eV, or 9% of r²SCAN+rVV10's value.", "zero_point_term_to_add_eV": {"r²SCAN+rVV10": -0.16}}, {"quantity": "adsorption energy", "definition": "The energy of the adsorbed complex less that of the reactants apart. It's negative where the gas binds, before it reacts. Only places near the reacting sites were searched.", "eV": {"r²SCAN+rVV10": -0.57, "CCSD(T) on a cluster": -0.5, "HSE06-D3(BJ)": -0.5, "rev-vdW-DF2": -0.47, "RPBE": -0.09, "ωB97M-V": -0.5}, "agreement": "The slab's 4 methods with dispersion agree on the sign, and span 0.10 eV, or 18% of r²SCAN+rVV10's value. RPBE, without dispersion, has the same sign as r²SCAN+rVV10.", "zero_point_term_to_add_eV": {"r²SCAN+rVV10": 0.11}}, {"quantity": "reaction energy", "definition": "The energy of the path's end less that of the reactants apart. It's negative where the step releases energy. The product is the minimum in which this path ends, and may not be the lowest.", "eV": {"r²SCAN+rVV10": 0.9, "CCSD(T) on a cluster": 1.07, "HSE06-D3(BJ)": 1.0, "rev-vdW-DF2": 0.96, "RPBE": 1.69, "ωB97M-V": 1.05}, "agreement": "The slab's 4 methods with dispersion agree on the sign, and span 0.15 eV, or 17% of r²SCAN+rVV10's value. RPBE, without dispersion, has the same sign as r²SCAN+rVV10.", "zero_point_term_to_add_eV": {"r²SCAN+rVV10": 0.17}}], "rate_constants": {"about": "log₁₀ of rates in s⁻¹ over one saddle at one site, by harmonic transition-state theory. Each takes its method's energies, and r²SCAN+rVV10's quantum vibrations of the atoms that the zero-point terms cover, with those under 50 cm⁻¹ raised to that. The spread is that of the methods with dispersion. It isn't the whole error, since tunnelling, other paths, anharmonic motion and the other atoms' entropy are left out. None is given where a barrier is too low for the theory, or from a molecule that the method binds by under 3kT. They haven't been checked against measurements, and aren't rates of growth or etching.", "tables": [{"of": "From the gas over the saddle. It's for a free site and an ideal gas at 1 Torr, and holds while adsorbed molecules mostly desorb again. None is given where they would mostly fill the site.", "rates": [{"celsius": 25, "log10_per_second": {"r²SCAN+rVV10": -22.3, "CCSD(T) on a cluster": -26.4, "HSE06-D3(BJ)": -24.3, "rev-vdW-DF2": -23.1, "RPBE": -35.1, "ωB97M-V": -25.4}, "spread_in_decades": 4.1}, {"celsius": 250, "log10_per_second": {"r²SCAN+rVV10": -12.0, "CCSD(T) on a cluster": -14.3, "HSE06-D3(BJ)": -13.2, "rev-vdW-DF2": -12.4, "RPBE": -19.3, "ωB97M-V": -13.8}, "spread_in_decades": 2.3}, {"celsius": 600, "log10_per_second": {"r²SCAN+rVV10": -6.4, "CCSD(T) on a cluster": -7.8, "HSE06-D3(BJ)": -7.1, "rev-vdW-DF2": -6.7, "RPBE": -10.8, "ωB97M-V": -7.5}, "spread_in_decades": 1.4}]}, {"of": "From the adsorbed complex over the saddle. The molecule can desorb instead, so this doesn't rank gases by how readily they react.", "rates": [{"celsius": 25, "log10_per_second": {"r²SCAN+rVV10": -20.1, "CCSD(T) on a cluster": -23.0, "HSE06-D3(BJ)": -21.0, "rev-vdW-DF2": -19.2, "RPBE": null, "ωB97M-V": -22.1}, "spread_in_decades": 3.8}, {"celsius": 250, "log10_per_second": {"r²SCAN+rVV10": -6.2, "CCSD(T) on a cluster": -7.8, "HSE06-D3(BJ)": -6.7, "rev-vdW-DF2": -5.7, "RPBE": null, "ωB97M-V": -7.3}, "spread_in_decades": 2.1}, {"celsius": 600, "log10_per_second": {"r²SCAN+rVV10": 1.2, "CCSD(T) on a cluster": 0.2, "HSE06-D3(BJ)": 0.9, "rev-vdW-DF2": 1.5, "RPBE": null, "ωB97M-V": 0.6}, "spread_in_decades": 1.3}]}, {"of": "Backwards from the path's end over the saddle.", "rates": [{"celsius": 25, "log10_per_second": {"r²SCAN+rVV10": 6.3, "CCSD(T) on a cluster": 5.0, "HSE06-D3(BJ)": 6.0, "rev-vdW-DF2": 6.6, "RPBE": 6.9, "ωB97M-V": 5.7}, "spread_in_decades": 1.6}, {"celsius": 250, "log10_per_second": {"r²SCAN+rVV10": 9.4, "CCSD(T) on a cluster": 8.6, "HSE06-D3(BJ)": 9.2, "rev-vdW-DF2": 9.5, "RPBE": 9.7, "ωB97M-V": 9.0}, "spread_in_decades": 0.9}, {"celsius": 600, "log10_per_second": {"r²SCAN+rVV10": 11.1, "CCSD(T) on a cluster": 10.6, "HSE06-D3(BJ)": 11.0, "rev-vdW-DF2": 11.2, "RPBE": 11.3, "ωB97M-V": 10.9}, "spread_in_decades": 0.6}]}]}, "notes": ["A separate search over sites and conformers found no product of this equation alone that lies more than 0.05 eV below this path's."], "states": {"about": "All of these are r²SCAN+rVV10's, unless a key names another method. An atom's number is its place in the cell, and a bonded neighbour is any atom within about 1.3 times the sum of the covalent radii, which at a saddle can be a mere contact. Energies count from the surface before the step, with any arriving gas far away. An imaginary wavenumber is from DFT's curvature along a direction that the optimiser's model gave, so its size is a lower limit. Stiff vibrations are the harmonic ones above 1300 cm⁻¹, of the atoms around the reacting bonds alone. A slab's gap and edges are those of the whole thin slab at its k-points, surface states and underside included, so they aren't the material's own. Where a molecule has no bound empty level, its LUMO is a state of its box. The dipole is the whole cell's, and is positive where its positive end is on top.", "in_order": [{"state": "the surface before the step", "is": "a minimum", "lengths_Å": {"Si85–N99": 1.71}, "stiff_vibrations_per_cm": [1534, 3417, 3523, 3624], "bonded_neighbours_Å": {"Si85": "N99 1.71, N94 1.73, N133 1.73, N79 1.73", "N99": "H132 1.02, Si72 1.71, Si85 1.71"}, "bader_charges_e": {"Si85": 3.22, "N99": -2.03}, "gap_eV": {"r²SCAN+rVV10": 3.73, "HSE06-D3(BJ)": 4.21}, "band_edges_from_the_vacuum_eV": {"r²SCAN+rVV10": {"highest_filled": -4.25, "lowest_empty": -0.52}, "HSE06-D3(BJ)": {"highest_filled": -4.84, "lowest_empty": -0.63}}, "dipole_e_Å": 0.76, "angles_deg": {"Si85–N99–Si72": 128}}, {"state": "the arriving gas", "is": "a molecule of H₂O", "lengths_Å": {"O160–H161": 0.96}, "stiff_vibrations_per_cm": [1642, 3811, 3913], "bonded_neighbours_Å": {"O160": "H161 0.96, H162 0.96", "H161": "O160 0.96"}, "bader_charges_e": {"O160": -1.13, "H161": 0.57}, "homo_lumo_gap_eV": {"r²SCAN+rVV10": 7.22, "HSE06-D3(BJ)": 7.97}}, {"state": "the adsorbed complex", "is": "a minimum off the path, the lowest that was found with the gas whole, which may lie at another site", "energy_eV": -0.57, "lengths_Å": {"O160–H161": 0.98, "H161–N151": 1.89, "H162–N143": 1.95}, "stiff_vibrations_per_cm": [1535, 1693, 3406, 3461, 3530, 3532, 3630], "bonded_neighbours_Å": {"N143": "H147 1.01, H149 1.01, Si89 1.75", "N151": "H154 1.01, H157 1.02, Si91 1.75", "O160": "H162 0.98, H161 0.98", "H161": "O160 0.98", "H162": "O160 0.98"}, "bader_charges_e": {"N143": -1.53, "N151": -1.53, "O160": -1.25, "H161": 0.59, "H162": 0.59, "sum over the atoms from the gas": -0.07}, "gap_eV": {"r²SCAN+rVV10": 3.91, "HSE06-D3(BJ)": 4.42}, "dipole_e_Å": 0.45}, {"state": "the path's start", "is": "a minimum", "energy_eV": -0.32, "lengths_Å": {"Si85–O160": 4.13, "N99–H161": 3.4, "O160–H161": 0.97, "Si85–N99": 1.7}}, {"state": "the saddle", "is": "a saddle", "energy_eV": 1.45, "lengths_Å": {"Si85–O160": 2.03, "N99–H161": 1.2, "O160–H161": 1.24, "Si85–N99": 1.84}, "angles_deg": {"H161–O160–Si85": 69, "N99–Si85–O160": 72, "O160–H161–N99": 139, "Si85–N99–H161": 78}, "imaginary_wavenumber_per_cm": 852, "stiff_vibrations_per_cm": [1535, 1567, 1824, 3351, 3508, 3558, 3672], "bonded_neighbours_Å": {"Si85": "N133 1.75, N94 1.78, N79 1.79, N99 1.84, O160 2.03", "N99": "H132 1.02, H161 1.20, Si72 1.74, Si85 1.84", "O160": "H162 0.97, H161 1.24, Si85 2.03", "H161": "N99 1.20, O160 1.24"}, "bader_charges_e": {"Si85": 3.21, "N99": -1.92, "O160": -1.36, "H161": 0.56, "sum over the atoms from the gas": -0.21}, "gap_eV": {"r²SCAN+rVV10": 3.78, "HSE06-D3(BJ)": 4.27}, "dipole_e_Å": 0.68}, {"state": "the path's end", "is": "a minimum", "energy_eV": 0.9, "lengths_Å": {"Si85–O160": 1.75, "N99–H161": 1.03, "O160–H161": 2.06, "Si85–N99": 1.87}, "stiff_vibrations_per_cm": [1579, 1655, 3174, 3210, 3518, 3557, 3658], "bonded_neighbours_Å": {"Si85": "O160 1.75, N133 1.76, N79 1.82, N99 1.87, N94 1.87", "N99": "H132 1.03, H161 1.03, Si72 1.79, Si85 1.87", "O160": "H162 0.97, Si85 1.75", "H161": "N99 1.03"}, "bader_charges_e": {"Si85": 3.23, "N99": -1.76, "O160": -1.46, "H161": 0.46, "sum over the atoms from the gas": -0.41}, "gap_eV": {"r²SCAN+rVV10": 3.73, "HSE06-D3(BJ)": 4.22}, "dipole_e_Å": 0.72}]}, "structures": {"about": "Positions in Å of the reacting groups and the atoms that hold them, with the vacuum along +z. The minima and saddles are r²SCAN+rVV10's. The slab is periodic in its plane, so two bonded atoms may be printed a cell apart.", "the path's start": "Si72 -1.16 2.40 11.56; N79 1.96 1.38 11.56; Si85 1.54 2.21 13.03; N94 2.19 3.80 13.18; N99 -0.15 2.38 12.94; H132 -0.55 2.94 13.69; N133 2.01 1.41 14.48; O160 0.11 0.10 16.27; H161 0.67 0.74 15.80; H162 0.26 -0.72 15.77", "the saddle": "Si72 -1.19 2.44 11.53; N79 1.92 1.36 11.63; Si85 1.55 2.11 13.21; N94 2.17 3.77 13.11; N99 -0.22 2.53 12.96; H132 -0.56 3.25 13.60; N133 2.46 1.73 14.65; O160 0.45 0.58 13.96; H161 -0.29 1.43 13.43; H162 0.81 -0.21 13.51", "the path's end": "Si72 -1.22 2.45 11.51; N79 1.91 1.36 11.63; Si85 1.41 1.99 13.26; N94 2.10 3.72 13.12; N99 -0.32 2.66 13.04; H132 -0.44 3.62 13.39; N133 2.39 1.72 14.69; O160 0.46 0.60 13.74; H161 -0.91 2.13 13.71; H162 1.04 -0.18 13.67"}, "run_times": ["search for the lowest product with the learned potential PET-MAD and D3(BJ), 2 runs (162 atoms): 425 to 489 s each on 16 vCPUs (AMD EPYC).", "search for the step's paths with the learned potential PET-MAD and D3(BJ) (162 atoms): 7,044 s on 16 vCPUs (AMD EPYC).", "starts for a second search with the learned potential PET-MAD and D3(BJ) (162 atoms): 394 s on 8 vCPUs (Intel Xeon).", "searches for saddles and their ends with a learned potential, and not DFT (162 atoms): 81 s on one shared H100.", "single points on a second search's paths with the learned potential PET-MAD and D3(BJ) (162 atoms): 319 s on 4 vCPUs (AMD EPYC).", "r²SCAN+rVV10 relaxation, with the learned potential PET-MAD choosing the steps, 10 runs (159 to 162 atoms): 31 to 159 s each on 16 vCPUs (AMD EPYC, AMD EPYC 9755).", "r²SCAN+rVV10 single point, with a search for lower electronic states, 13 runs (159 to 162 atoms): 46 to 122 s each on 16 vCPUs (AMD EPYC, AMD EPYC 9755, Intel Xeon).", "r²SCAN+rVV10 relaxation of a molecule in the DFT code, with the learned potential PET-MAD choosing the steps (3 atoms): 9 s on 8 vCPUs (AMD EPYC).", "r²SCAN+rVV10 single point of a molecule in the DFT code, with a search for lower electronic states (3 atoms): 13 s on 8 vCPUs (AMD EPYC).", "r²SCAN+rVV10 search for saddles and their ends in the DFT code, with the learned potential PET-MAD choosing the steps (162 atoms): 537 s on 16 vCPUs (AMD EPYC).", "first guesses at the step's saddles with the learned potential PET-MAD and D3(BJ) (162 atoms): 341 s on 16 vCPUs (Intel Xeon).", "relaxations with a learned potential, and not DFT (162 atoms): 26 s on one shared H100.", "checks of the proposed structures with the learned potential PET-MAD and D3(BJ) (162 atoms): 27 s on 8 vCPUs (AMD EPYC).", "rev-vdW-DF2 single point of a molecule in the DFT code, with a search for lower electronic states (3 atoms): 9 s on 8 vCPUs (AMD EPYC).", "RPBE single point of a molecule in the DFT code, with a search for lower electronic states (3 atoms): 6 s on 8 vCPUs (AMD EPYC).", "HSE06-D3(BJ) single point of a molecule in the DFT code, with a search for lower electronic states (3 atoms): 11 s on 8 vCPUs (AMD EPYC).", "ωB97M-V single point of a molecule in the DFT code, with a search for lower electronic states (3 atoms): 30 s on 8 vCPUs (AMD EPYC).", "rev-vdW-DF2 single point, with a search for lower electronic states (159 atoms): 33 s on 16 vCPUs (AMD EPYC).", "RPBE single point, with a search for lower electronic states (159 atoms): 20 s on 16 vCPUs (AMD EPYC).", "HSE06-D3(BJ) single point, with a search for lower electronic states (159 atoms): 17 s on one H200.", "ωB97M-V single point, with a search for lower electronic states (159 atoms): 26 s on one H200.", "rev-vdW-DF2 single points on 3 structures in the DFT code, with a search for lower electronic states (162 atoms): 289 s on 16 vCPUs (AMD EPYC 9755).", "RPBE single points on 3 structures in the DFT code, with a search for lower electronic states (162 atoms): 193 s on 16 vCPUs (AMD EPYC 9755).", "HSE06-D3(BJ) single points on 3 structures in the DFT code, with a search for lower electronic states (162 atoms): 41 s on one H100.", "ωB97M-V single points on 3 structures in the DFT code, with a search for lower electronic states (162 atoms): 75 s on one H100.", "r²SCAN+rVV10 force constants by finite differences in the DFT code, 4 runs (159 to 162 atoms): 350 to 1,321 s each on 16 vCPUs (AMD EPYC, AMD EPYC 9755).", "r²SCAN+rVV10 force constants by finite differences in the DFT code (3 atoms): 32 s on 8 vCPUs (AMD EPYC).", "single points of a molecule or a capped cluster in HSE06-D3(BJ), ωB97M-V, r²SCAN+rVV10, in a triple-zeta basis, in the DFT code, 5 runs (3 to 19 atoms): 2 to 18 s each on 8 vCPUs (AMD EPYC, AMD EPYC 9755).", "CCSD(T) of a molecule or a capped cluster in a triple-zeta basis, with MP2 in a quadruple-zeta one, in the DFT code, 4 runs (16 to 19 atoms): 27 to 94 s each on 16 vCPUs (AMD EPYC, AMD EPYC 9755).", "CCSD(T) of a molecule or a capped cluster in a triple-zeta basis, with MP2 in a quadruple-zeta one, in the DFT code (3 atoms): 3 s on 8 vCPUs (AMD EPYC)."]}